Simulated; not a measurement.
{"formula": "Cs3Pb2I2Br5", "space_group": "I4/mmm", "property": "refractive index and optical absorption", "method": {"name": "r²SCAN with spin–orbit coupling, by independent particles, with the shift that would give HSE06's gap without the coupling, and without excitons, local fields or phonons", "program": "dft", "known_error": "In our tests it missed 15 measured gaps of compounds of Tl, Pb or Bi by 0.4 eV on average, mostly too low, and eight refractive indices were 4% too high."}, "notes": ["Each transition is smeared by 0.1 eV, which limits how well an onset is placed.", "If this is a halide perovskite, its gap with the coupling is far too narrow: in our tests by 0.5 eV with germanium, and in static cubic cells by 1.1 to 2.1 with tin and 1.5 with lead.", "The remaining notes are on the crystal's structure and ground state.", "Without spin–orbit coupling, the gap in r²SCAN+rVV10 of a halide of Tl or Pb is typically about 10% too narrow.", "With spin–orbit coupling a gap in r²SCAN+rVV10 is usually too narrow, so it needn't be nearer the real one than the gap without."], "caution": "Some of these results are doubtful; see the notes after them.", "values": {"refractive_index_at_long_wavelengths": 2.09, "electronic_permittivity": 4.38, "refractive_index_at_589_nm": 2.26, "refractive_index_at_589_nm_by_polarisation": {"across c": 2.24, "along c": 2.3}, "birefringence_at_long_wavelengths": 0.017, "birefringence_at_589_nm": 0.058, "abbe_number": null, "onset_of_direct_absorption_at_1_per_μm_eV": 1.56, "onset_above_band_gap_eV": 0.0, "onset_of_direct_absorption_at_10_per_μm_eV": 2.85, "direct_absorption_at_589_nm_per_μm": 2.4, "efficiency_of_an_ideal_solar_cell_0.5_μm_thick_by_direct_absorption_percent": 29.3}, "structure": {"cell": {"a": 5.866, "c": 30.45}, "sites": [["Cs", "2a", 0, 0, 0], ["Cs", "4e", 0, 0, 0.1738], ["Pb", "4e", 0, 0, 0.402], ["I", "4e", 0, 0, 0.2984], ["Br", "2b", 0, 0, 0.5], ["Br", "8g", 0, 0.5, 0.0917]], "relaxed_in": "r²SCAN+rVV10", "starting_structure": "a calculated one from the Alexandria database"}, "ground_state": {"method": "r²SCAN+rVV10", "program": "dft", "energy_above_hull_meV_per_atom": 18, "magnetic_order": "none"}, "notes_on_the_results": {"notes": ["Every transition is moved up by 0.24 eV, which without the coupling would make the least direct gap 2.52 eV, as in HSE06. The coupling narrows r²SCAN's least direct gap by 0.96 eV, to 1.32 eV, which the shift makes 1.56 eV. It narrows r²SCAN's band gap by 0.96 eV, and the same change turns the 2.52 eV in HSE06 into 1.56 eV.", "Some polarisation reaches 1 per μm at 1.56 eV, and at 1.89 eV all of them do, a spread of 0.33 eV. By axis, it is first reached at 1.56 eV across c and 1.89 eV along c.", "Up to 9 eV, the mean ε₂, smoothed by 0.1 eV, has peaks of 4.3 at 4.3 eV and 3.3 at 7.8 eV.", "Light of 589 nm lies above the direct gap, so the index there is the real part of a complex one, which we haven't tested and which can change fast with the wavelength. The mean index rises by 0.0879 from 656 to 486 nm, for an Abbe number of 14.4, which doesn't count, since the crystal absorbs at or near those wavelengths.", "Sunlight (AM1.5G) offers 26.8 mA/cm² above the band gap of 1.56 eV, of which a film 500 nm thick on a mirror, with no reflection at its front, absorbs 25.2. With only the radiative loss of a perfect absorber with that gap, a film's efficiency would be 29.3%.", "Without the coupling, by the same functional and shift, absorption would reach 1 per μm at 2.52 eV, which is at its band gap of 2.52 eV; the spread between polarisations would be 0.65 eV; the index at 589 nm would be 2.17; a film's efficiency would be 11.7%."]}, "run_times": {"this_property": ["r²SCAN single point, 2 runs (12 atoms): 18 s (25 k-points) and 20 s (100 k-points) on 4 vCPUs.", "r²SCAN single point with band energies, 2 runs (12 atoms, 25 k-points): 15 s (bands at 8 k-points) and 22 s (bands at 26 k-points) on 4 vCPUs (AMD EPYC).", "HSE06 single point with band energies (12 atoms, 25 k-points, bands at 2 k-points): 23 s on 16 vCPUs (Intel Xeon).", "r²SCAN+SOC single point with band energies (12 atoms, 25 k-points, with a search for the band edges over many further k-points): 27 s on 16 vCPUs (Intel Xeon).", "r²SCAN+SOC single point with independent-particle optics (12 atoms, 25 k-points, 1,600-point k-mesh for the optics, 298 bands): 17 min on 16 vCPUs (Intel Xeon).", "r²SCAN single point with independent-particle optics (12 atoms, 25 k-points, 1,600-point k-mesh for the optics, 149 bands): 80 s on 16 vCPUs (Intel Xeon).", "r²SCAN single point with independent-particle optics (12 atoms, 49 k-points, 149 bands, k·p interpolation between the k-points): 45 s on 4 vCPUs (AMD EPYC).", "Together these used 5.1 vCPU-hours."]}}